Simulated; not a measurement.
{"formula": "CrNi6Sn", "space_group": "P4/mmm", "property": "magnetic ground state among collinear orders", "method": {"name": "r²SCAN", "program": "dft", "known_error": "On metals of V to Ni other than oxides and halides in our tests, it told rightly whether a magnet has a net moment or is an antiferromagnet in 82 of 96, made strong magnets' net moments 14% too large on average, and gave moments to 13 of 22 that have no magnetic order. Its competing phases and elements may have used any of our builds. Put on one zero, their energies agreed within 0.13 meV per atom in nine of ten, but about one magnetic run in fifty ended in another state."}, "notes": ["The moments are spins alone, and a site's is that within a sphere whose radius is about 0.4 of its atom's shortest bond.", "A label such as Ni1 counts that element's sites, in the structure's order.", "The values with spin–orbit coupling rest on a further run, with no atom moved and the spins started along c. All the others leave it out.", "The polarisation is averaged over about 0.1 eV.", "Moments that are too large can reverse the polarisation's sign, as they do in iron.", "r²SCAN puts the magnetic metals Cr, Fe and Co too low in energy beside many of their compounds, so one that has been made can seem unstable, most of all where that element is among its competing phases.", "In our tests r²SCAN made most magnetic metals' net moments too large, a few by over half. A weak moment can be several times too large, and even a large one may not be real."], "caution": "Some of these results are doubtful; see the notes after them.", "values": {"magnetic_order": "ferromagnetic", "kind_of_order_is_decided_in_this_method": true, "net_moment_μB_per_formula_unit": 2.18, "magnetisation_T": 0.27, "site_moments_μB": {"Cr": 2.36, "Ni1": -0.11, "Ni2": 0.09, "Ni3": -0.07}, "spin_polarisation_at_fermi_level_percent": 47, "with_spin_orbit": {"sizes_of_spin_moments_μB": {"Cr": 2.36}, "net_spin_moment_μB_per_formula_unit": 2.24}, "without_it_on_the_same_k_points": {"sizes_of_spin_moments_μB": {"Cr": 2.36}, "net_spin_moment_μB_per_formula_unit": 2.23}, "list_of_orders": [{"order": "parallel spins", "energy_meV_per_magnetic_atom": 0}, {"order": "spins opposed in none of the Cr–Cr pairs at 3.62 Å and half at 7.18 Å", "energy_meV_per_magnetic_atom": 21}, {"order": "spins opposed in none of the Cr–Cr pairs at 3.62 Å and all at 7.18 Å", "energy_meV_per_magnetic_atom": 38}, {"order": "spins opposed in all of the Cr–Cr pairs at 3.62 Å and none at 7.18 Å", "energy_meV_per_magnetic_atom": 54}]}, "structure": {"cell": {"a": 3.616, "c": 7.183}, "sites": [["Cr", "1a", 0, 0, 0], ["Ni", "1c", 0.5, 0.5, 0], ["Ni", "1d", 0.5, 0.5, 0.5], ["Ni", "4i", 0, 0.5, 0.2357], ["Sn", "1b", 0, 0, 0.5]], "relaxed_in": "r²SCAN", "starting_structure": "a calculated one, made by putting other elements into a structure from the Materials Project or the Crystallography Open Database and relaxing it with the learned potential PET-OMat"}, "ground_state": {"method": "r²SCAN", "program": "dft", "energy_above_hull_meV_per_atom": 30}, "notes_on_the_results": {"notes": ["By their coarse meshes of k-points, the list's energies can be several meV off.", "This is the lowest state found from eight collinear starts. The list's distances and energies, per Cr, are from rougher runs with fewer k-points, on the structure relaxed from parallel spins. With the full k-points, and relaxed only where that promised a gain, the best other state of short period (spins opposed in none of the pairs at 3.62 Å and all at 7.18 Å) lies 36 meV per Cr higher. An order that turns over less often, as with two layers up and two down, or unevenly, as with one spin in four, lies closer to parallel spins, at +19.1 meV per Cr with the full k-points, but isn't counted as the best other state. The list leaves out further states, from +89 up."]}}